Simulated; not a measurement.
{"formula": "Rb2CmF6", "space_group": "P-62m", "property": "orbital make-up of the electronic states", "method": {"name": "r²SCAN, with Löwdin's projections of the states", "program": "our DFT code", "known_error": "In our tests on 61 crystals, our DFT code and VASP agreed within 0.05 eV on a centre and 1 point on a share nine times in ten, but another choice of orbitals often changes a share by 10 to 60% of itself, and typically moves a centre by 0.1 eV, or by 0.3 for an early metal's d and 0.7 for a metal's p."}, "notes": ["Our DFT code projects the states on free atoms' orbitals, made orthogonal by Löwdin's method, and our own script averages over energy, so counts and shares are approximate.", "A shell's centre is the mean energy of the middle 80% of its filled states, over all its element's atoms, and its marks are the means around their 10% and 90% points. Its count includes its share of the bonds, so a formally empty shell has one too.", "What a shell has below the lowest energy that is counted, as in the 2s bands of N, O and F, is left out, so its count can be short.", "Energies are from the valence-band top, and states are counted down to −12 eV, or −17 for Rb 4p. A shell may have gaps between its marks, so its centre is a mean and needn't be a level. Weight in a distant band can pull a mark far out, and the centre too.", "In reality the 5f states of Cm are much changed by spin–orbit coupling and by correlation, which are left out, so their figures are only a rough guide.", "The shares of the highest filled and the lowest empty state are means over any states that are degenerate with them. Those within 0.3 eV can differ, since a flatter band nearby can outweigh that state.", "The rest of the states lies in shells that aren't named, such as most elements' outer s, or in no orbital, as between the atoms. Most metals' empty p shells aren't projected on, so their neighbours' counts and shares take in part of that weight.", "The d shell of Cm is wide enough to take in part of the neighbours' states, so its weight in the filled states can be too high.", "These states are calculated without spin–orbit coupling, which would split Rb 4p.", "The remaining notes are on the crystal's structure and ground state.", "Nearly all the compounds of Cm from which the hull is built are copies of like elements' compounds, so a missing competing phase is likelier than usual.", "A partly filled 5f shell has several states in r²SCAN, and a calculation can end in one that is up to 0.1 eV per atom above the lowest, with another gap and another ranking of the magnetic orders.", "The ground state's moments on curium are the spins alone, without the orbital moments that spin–orbit coupling brings. The real moments on curium, and their order, may be quite different, or they may vanish.", "r²SCAN puts the filled 5f levels of curium too high and the empty ones too low, so the real gap may be much wider than r²SCAN's, as it was by 1.5 to 2 eV in our tests of three dioxides.", "The ground state's two gaps alone don't show whether spin–orbit coupling has inverted the bands.", "With spin–orbit coupling a gap in r²SCAN is usually too narrow, unless the bands are inverted, so it needn't be nearer the real one than the gap without.", "r²SCAN can choose the wrong magnetic order, or give one to a crystal that really has none."], "caution": "The crystal's structure or ground state is in some doubt; see the notes after the results.", "values": {"filled_shells": {"Rb 4p": {"electrons_per_atom": 6.0, "centre_eV": -6.98, "lower_mark_eV": -7.3, "upper_mark_eV": -6.4}, "Cm 6d": {"electrons_per_atom": 1.1, "centre_eV": -2.63, "lower_mark_eV": -3.4, "upper_mark_eV": -1.3}, "Cm 5f": {"electrons_per_atom": 6.6, "centre_eV": -1.35, "lower_mark_eV": -2.6, "upper_mark_eV": -0.1}, "F 2p": {"electrons_per_atom": 5.6, "centre_eV": -1.53, "lower_mark_eV": -3.0, "upper_mark_eV": -0.4}}, "shares_within_0.3_eV_of_the_valence_band_top_percent": {"F 2p": 61, "Cm 5f": 37, "Cm 6d": 1, "the rest": 1}, "shares_within_0.3_eV_of_the_conduction_band_bottom_percent": {"Cm 5f": 66, "F 2p": 32, "Cm 6d": 1, "the rest": 1}, "shares_of_the_highest_filled_state_percent": {"Cm 5f": 54, "F 2p": 44, "the rest": 1}, "shares_of_the_lowest_empty_state_percent": {"Cm 5f": 66, "F 2p": 31, "Cm 6d": 2, "the rest": 1}, "other_spins_edge_below_the_valence_band_top_eV": 0.22, "other_spins_edge_above_the_conduction_band_bottom_eV": 3.04, "top_and_bottom_have_opposite_spins": false}, "structure": {"cell": {"a": 6.809, "c": 3.683}, "sites": [["Rb", "2c", "1/3", "2/3", 0], ["Cm", "1b", 0, 0, 0.5], ["F", "3f", 0.2172, 0, 0], ["F", "3g", 0.6736, 0, 0.5]], "relaxed_in": "r²SCAN", "starting_structure": "a guess, made by putting other elements into another crystal's structure, with its cell estimated from like compounds, by learned potentials and a fit to DFT's volumes"}, "ground_state": {"method": "r²SCAN", "program": "our DFT code", "energy_above_hull_meV_per_atom": 31, "magnetic_order": "ferromagnetic", "kind_of_order_is_decided_in_this_method": false}, "notes_on_the_results": {"notes": ["The highest energy at which Rb 4p holds most of the states is −6.60 eV, and the next band begins 3.05 eV above that.", "The remaining notes are on the crystal's structure and ground state.", "The crystal lies 31 meV per atom above another structure of this formula, one built by analogy with a form of Rb₂TbF₆, in space group C2/c.", "The magnetic order is undecided, since the lowest states are too close to rank with confidence.", "A distortion to a lower symmetry strains the crystal by up to 0.8% and shifts atoms by up to 0.05 Å, which is averaged out in the structure that is given."]}, "run_times": {"this_property": ["Our DFT code, r²SCAN single point with density of states (9 atoms, 200 k-points, 1,500-point k-mesh for the density of states, spin-polarised): 75 s on 16 vCPUs (Intel Xeon)."]}}